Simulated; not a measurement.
{"formula": "HfTe2", "space_group": "P-3m1", "property": "dilute substitutional solute", "of": {"solute": "Ge"}, "method": {"name": "r²SCAN+rVV10 supercell, relaxed in a fixed cell and corrected for its strain", "program": "dft", "known_error": "In pure non-magnetic metals, plain r²SCAN missed 22 measured heats of solution by 0.13 eV on average and up to 0.5, 32 changes of volume by 0.6 Å³ and up to 3.8, with transition metals' the worst, and 18 bindings with a vacancy by 0.07 eV and up to 0.2, and all three heats at saturation were 0.3 to 0.7 eV too high; no compound was checked."}, "notes": ["One atom of Ge took the place of one of Hf or Te in a supercell of 54 atoms that repeats every 11.9 Å, and the atoms were relaxed in the fixed cell. Each of two unlike sites was calculated.", "The values leave out spin–orbit coupling."], "values": {"replaces": "Hf", "heat_of_solution_from_its_element_eV": 0.51, "chemical_potential_of_the_replaced_atom_for_that_heat_from_its_element_eV": -2.89, "heat_of_solution_at_saturation_eV": 0.72, "change_of_volume_Å3_per_solute_atom": 0.4}, "structure": {"cell": {"a": 3.977, "c": 6.758}, "sites": [["Hf", "1a", 0, 0, 0], ["Te", "2d", "1/3", "2/3", 0.2579]], "relaxed_in": "r²SCAN+rVV10", "starting_structure": "a calculated one from the Materials Project"}, "ground_state": {"method": "r²SCAN+rVV10", "program": "dft", "energy_above_hull_meV_per_atom": 0, "magnetic_order": "none"}, "notes_on_the_results": {"notes": ["Its heat of solution on Hf is 0.51 eV, counted from Ge (space group Fd-3m). That is for the growth of the host that favours the solute most, with a chemical potential, counted from the element at 0 K, of −2.89 eV for Hf, in equilibrium with solid HfTe₅ from the Materials Project. The heat would be 1.47 eV on Te, in the growth that favours each. So those differences needn't be site preferences. The Ge prefers the site of Hf to that of Te by 2.22 eV where the host is grown poorest in Hf, and the site of Te to that of Hf by 1.55 eV where it is poorest in Te. At saturation the heat on Hf is 0.72 eV, with chemical potentials, counted from the elements at 0 K, of −0.21 eV for Ge and −2.89 eV for Hf, in equilibrium with solid HfGeTe₄ from the Materials Project. The higher the heat at saturation, the less dissolves.", "With the Ge on Hf, relaxing moves the nearest atoms: 6 Te by 0.01 Å outwards. The Ge stays on the site, and as nearest neighbours has 6 Te at 2.89 Å. By the cell's stress and the host's bulk modulus, each atom of Ge would swell the crystal by 0.4 Å³, or 1% of a mean atom's volume. This state has no moments, and no run started with one on the solute.", "On Te the Ge would change the volume by −9.0 Å³, and has 3 Hf at 2.66 Å.", "No site between the atoms was calculated. Each cell was relaxed again after the Ge had been pushed 0.3 Å off its place, so that no symmetry could hold it. That gained no more than 0.02 eV. A lower form may still have been missed. Zero-point motion and the entropy of vibrations are left out.", "The remaining notes are on the crystal's structure and ground state.", "Spin–orbit coupling takes the ground state's density of states at the Fermi level from 0.12 to 0.21 per eV per atom."]}, "run_times": {"this_property": ["Choice of a supercell: 3 s on 16 vCPUs (Intel Xeon).", "r²SCAN+rVV10 single point (3 atoms, 2,250 k-points): 9 s on 4 vCPUs (AMD EPYC 9R45).", "r²SCAN+rVV10 single point, 2 runs (3 atoms, 2,250 k-points): 16 s each on 4 vCPUs (AMD EPYC).", "r²SCAN+rVV10 single point, 2 runs (54 atoms, 5×5×5 k-mesh): 1.7 to 2.1 min each on 16 vCPUs (AMD EPYC).", "r²SCAN+rVV10 relaxation in a fixed cell, 6 runs (54 atoms, 18 k-points): from 43 s (4 steps) to 2.3 min (6 steps) on 16 vCPUs (AMD EPYC), summing to 8.8 min.", "Together these used 3.4 vCPU-hours.", "Its runs, timed or not, include those on the perfect crystal, but not any shared ones behind its elements' energies and its competing phases."]}}